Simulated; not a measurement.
{"formula": "C5H7Cl2NO2", "space_group": "P2_1/c", "property": "effective masses", "method": {"name": "r²SCAN+rVV10 without spin–orbit coupling or phonons, as the bare bands' conductivity masses, averaged over each edge's carriers at 300 K", "program": "The DFT code and BoltzTraP2 26.3.1"}, "notes": ["A carrier's mass is the harmonic mean over directions.", "The distance to the next band is the least at one k-point, among the states within 0.1 eV of the edge.", "The remaining notes are on the crystal's structure and ground state.", "In a crystal of molecules, the gap in r²SCAN+rVV10 was typically 35 to 45% narrower than by G₀W₀ in our tests."], "values": {"electron_mass_mₑ": 3.9, "electron_masses_by_direction_mₑ": {"along b": 3.0, "at 14° from a": 3.1, "at 14° from the normal to the ab plane": 8.3}, "electron_density_of_states_mass_mₑ": 3.6, "effective_density_of_conduction_states_at_300_K_per_cm3": 1.7e+20, "conduction_bottom_at": "Γ", "distance_to_the_next_conduction_band_eV": 0.0, "hole_mass_mₑ": 6.2, "hole_masses_by_direction_mₑ": {"at 12° from a": 3.1, "at 12° from the normal to the ab plane": 9.1, "along b": 18}, "hole_density_of_states_mass_mₑ": 7.9, "effective_density_of_valence_states_at_300_K_per_cm3": 5.6e+20, "valence_top_at": "Γ", "distance_to_the_next_valence_band_eV": 0.0}, "structure": {"cell": {"a": 7.29, "b": 7.685, "c": 13.623, "beta": 105.48}, "sites": [["C", "4e", -0.0002, 0.1268, 0.331], ["C", "4e", 0.1064, 0.7288, 0.9957], ["C", "4e", 0.1097, 0.238, 0.4014], ["C", "4e", 0.1677, 0.564, 0.1496], ["C", "4e", 0.2218, 0.6126, 0.0641], ["H", "4e", 0.0445, 0.0903, 0.2642], ["H", "4e", 0.1465, 0.1375, 0.041], ["H", "4e", 0.2569, 0.7352, 0.8957], ["H", "4e", 0.2569, 0.4746, 0.2033], ["H", "4e", 0.3513, 0.5642, 0.0494], ["H", "4e", 0.383, 0.5998, 0.8037], ["H", "4e", 0.4979, 0.7376, 0.3559], ["O", "4e", 0.1361, 0.7111, 0.4123], ["O", "4e", 0.4187, 0.6649, 0.8683], ["N", "4e", 0.0558, 0.2135, 0.9847], ["Cl", "4e", 0.321, 0.1786, 0.8913], ["Cl", "4e", 0.3315, 0.0335, 0.1653]], "relaxed_in": "r²SCAN+rVV10", "starting_structure": "a measured one from the Crystallography Open Database"}, "ground_state": {"method": "r²SCAN+rVV10", "program": "dft", "energy_above_hull_meV_per_atom": 184, "magnetic_order": "none"}, "notes_on_the_results": {"on_the_method": {"known_error": "We have no test on crystals of molecules or on bands as narrow as its electrons' and holes', whose masses depend strongly on the functional, and whose real carriers often hop as small polarons."}}, "run_times": {"this_property": ["r²SCAN+rVV10 single point with band energies, 6 runs (68 atoms, 18 k-points): from 8 s (bands at 1 k-point) to 1.9 min (bands at 320 k-points) on 16 vCPUs, summing to 4.8 min.", "BoltzTraP2, band interpolation and Boltzmann transport (68 atoms, 8 bands, 240 irreducible k-points): 3 s on 4 vCPUs (AMD EPYC).", "Together these used 76 vCPU-minutes."]}}